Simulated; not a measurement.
{"formula": "LiOH·H2O", "space_group": "C2/m", "property": "phonon spectrum", "method": {"name": "harmonic phonons by finite displacements in r²SCAN+rVV10", "program": "The DFT code for the forces and phonopy 4.13 for the interpolation, with our own scripts for the force constants and sums", "known_error": "In our tests of r²SCAN on insulators without moments, the highest optical frequency at Γ, without any longitudinal shift, was typically 1.3% from the measured one (91 crystals) and the entropy at 298 K 1.2% (62), with nine in ten within about 6 and 4%, but one soft polar mode was 30% too low."}, "notes": ["The force constants are from frozen waves at 9 distinct wavevectors, on a superlattice that is at least 10 Å across.", "The LO–TO splitting is from Born charges and ε∞ found by perturbation theory with r²SCAN.", "The optical frequencies at Γ are without the shift of the longitudinal modes.", "The sums over the modes are given whether or not the crystal survives to each temperature, and leave out anharmonicity and thermal expansion.", "An instability between the calculated wavevectors could be missed, as could a weak one to a uniform strain.", "The Debye temperature is that of a Debye spectrum with the same mean frequency, and can lie far from the usual one, which rests on the sound waves.", "Wavevectors q are in the reciprocal axes of the conventional cell.", "The remaining notes are on the crystal's structure and ground state.", "The gap in r²SCAN+rVV10 is typically 20 to 30% too narrow, by our tests."], "caution": "Some of these results are doubtful; see the notes after them.", "values": {"has_imaginary_modes": false, "highest_frequency_cm-1": 3746, "optical_frequencies_at_gamma_cm-1": [81, 123, 149, 218, 219, 269, 343, 358, 406, 410, 448, 456, 474, 494, 555, 611, 619, 666, 695, 871, 893, 993, 1003, 1057, 1065, 1641, 1763, 2818, 2956, 3001, 3016, 3723, 3723], "highest_longitudinal_frequency_at_gamma_cm-1": 3736, "frequencies_at_zone_boundary_cm-1": {"q = (1/2, 1/2, 0)": [70, 86, 100, 116, 181, 194, 214, 233, 241, 315, 340, 392, 422, 454, 454, 483, 561, 566, 625, 642, 683, 697, 865, 929, 1000, 1003, 1058, 1060, 1658, 1753, 2819, 2948, 3043, 3146, 3724, 3724], "q = (1, 0, 0)": [98, 105, 157, 168, 181, 184, 224, 224, 248, 280, 286, 394, 414, 454, 456, 495, 536, 611, 628, 656, 683, 699, 801, 959, 997, 1013, 1052, 1056, 1674, 1748, 2819, 2993, 3024, 3131, 3723, 3723], "q = (1/2, 1/2, 1/2)": [100, 125, 152, 188, 198, 216, 233, 267, 285, 299, 363, 380, 416, 449, 469, 495, 506, 540, 623, 657, 679, 754, 822, 904, 1110, 1113, 1134, 1200, 1650, 1741, 2819, 2918, 2962, 3013, 3743, 3746], "q = (1, 0, 1/2)": [108, 131, 145, 164, 202, 211, 256, 279, 279, 326, 355, 397, 404, 442, 464, 489, 510, 538, 632, 658, 659, 762, 819, 905, 1111, 1130, 1131, 1198, 1648, 1747, 2818, 2919, 2972, 2993, 3745, 3745], "q = (0, 0, 1/2)": [155, 157, 166, 169, 211, 216, 220, 280, 286, 300, 312, 370, 422, 469, 478, 488, 505, 539, 640, 651, 659, 768, 823, 913, 1090, 1123, 1125, 1199, 1653, 1736, 2820, 2919, 2981, 3016, 3743, 3746]}, "dispersion_cm-1": {"(ζ, 0, 0)": {"ζ = 0": [0, 0, 0, 81, 123, 149, 218, 219, 269, 358, 373, 406, 410, 448, 456, 494, 555, 575, 611, 619, 690, 695, 871, 936, 993, 1003, 1061, 1065, 1641, 1763, 2818, 2956, 3016, 3187, 3723, 3724], "ζ = 1/2*": [61, 101, 128, 138, 141, 180, 194, 218, 264, 311, 339, 401, 416, 453, 458, 517, 525, 587, 615, 639, 682, 699, 848, 946, 997, 1007, 1057, 1061, 1655, 1754, 2819, 2972, 3016, 3161, 3724, 3724], "ζ = 1": [98, 105, 157, 168, 181, 184, 224, 224, 248, 280, 286, 394, 414, 454, 456, 495, 536, 611, 628, 656, 683, 699, 801, 959, 997, 1013, 1052, 1056, 1674, 1748, 2819, 2993, 3024, 3131, 3723, 3723]}, "(0, ζ, 0)": {"ζ = 0": [0, 0, 0, 81, 123, 149, 218, 219, 269, 343, 385, 406, 410, 448, 456, 474, 555, 555, 619, 666, 694, 695, 871, 893, 993, 1003, 1057, 1065, 1660, 1763, 2818, 3001, 3016, 3080, 3723, 3723], "ζ = 1/2*": [56, 85, 115, 137, 152, 165, 202, 222, 247, 319, 341, 407, 412, 452, 453, 483, 542, 588, 624, 662, 689, 697, 831, 932, 1001, 1001, 1057, 1060, 1667, 1756, 2816, 3000, 3014, 3111, 3723, 3723], "ζ = 1": [98, 105, 157, 168, 181, 184, 224, 224, 248, 280, 286, 394, 414, 454, 456, 495, 536, 611, 628, 656, 683, 699, 801, 959, 997, 1013, 1052, 1056, 1674, 1748, 2819, 2993, 3024, 3131, 3723, 3723]}, "(0, 0, ζ)": {"ζ = 0": [0, 0, 0, 81, 123, 149, 218, 219, 269, 358, 367, 406, 410, 448, 470, 494, 505, 555, 611, 619, 695, 722, 871, 899, 993, 1003, 1065, 1104, 1641, 1763, 2818, 2956, 3016, 3075, 3723, 3735], "ζ = 1/4": [95, 99, 131, 137, 183, 219, 220, 254, 255, 326, 344, 388, 418, 463, 483, 489, 490, 555, 615, 643, 656, 749, 842, 907, 1044, 1073, 1086, 1161, 1647, 1750, 2819, 2935, 2996, 3043, 3733, 3741], "ζ = 1/2": [155, 157, 166, 169, 211, 216, 220, 280, 286, 300, 312, 370, 422, 469, 478, 488, 505, 539, 640, 651, 659, 768, 823, 913, 1090, 1123, 1125, 1199, 1653, 1736, 2820, 2919, 2981, 3016, 3743, 3746]}}, "density_of_states": {"bin_width_cm-1": 200, "percent_of_modes": [15, 18, 17, 11, 6, 11, 0, 0, 6, 0, 0, 0, 0, 0, 7, 4, 0, 0, 6]}, "mean_frequency_cm-1": 1029, "mean_frequency_by_element_cm-1": {"Li": 442, "O": 378, "H": 1657}, "debye_temperature_of_the_mean_frequency_K": 1973, "widest_gap_cm-1": 1050, "branch_groups": [{"branches": 13, "range_cm-1": [0, 422], "kinetic_energy_percent": {"O": 77, "Li": 16}}, {"branches": 9, "range_cm-1": [441, 768], "kinetic_energy_percent": {"Li": 43, "H": 43, "O": 15}}, {"branches": 1, "range_cm-1": [801, 871], "kinetic_energy_percent": {"H": 96}}, {"branches": 1, "range_cm-1": [893, 959], "kinetic_energy_percent": {"H": 95}}, {"branches": 4, "range_cm-1": [993, 1201], "kinetic_energy_percent": {"H": 96}}, {"branches": 1, "range_cm-1": [1641, 1674], "kinetic_energy_percent": {"H": 94}}, {"branches": 1, "range_cm-1": [1737, 1763], "kinetic_energy_percent": {"H": 95}}, {"branches": 1, "range_cm-1": [2813, 2824], "kinetic_energy_percent": {"H": 91}}, {"branches": 3, "range_cm-1": [2918, 3196], "kinetic_energy_percent": {"H": 94}}, {"branches": 2, "range_cm-1": [3723, 3746], "kinetic_energy_percent": {"H": 94}}], "zero_point_energy_meV_per_atom": 191.3, "vibrational_free_energy_meV_per_atom": {"50 K": 191, "100 K": 190, "200 K": 186, "298 K": 176, "600 K": 124, "1000 K": 14}, "vibrational_entropy_J_per_K_mol_atoms": {"50 K": 0.6, "100 K": 2.4, "200 K": 6.9, "298 K": 11.2, "600 K": 21.6, "1000 K": 31.1}, "isochoric_heat_capacity_J_per_K_mol_atoms": {"50 K": 1.4, "100 K": 4.3, "200 K": 9.0, "298 K": 12.2, "600 K": 17.2, "1000 K": 20.1}, "isochoric_specific_heat_at_298_K_J_per_g_K": 1.75, "mean_on_site_force_constant_N_per_m": {"Li": 90, "O": 421, "H": 238}, "rms_displacement_along_one_axis_at_298_K_Å": null, "rms_displacement_along_one_axis_at_0_K_Å": null, "rms_displacement_by_axis_at_298_K_Å": null}, "measured": ["Measured: heat capacity 79.5 J/(mol K) for LiOH(H2O) (298 K).", "Measured: heat capacity 80 J/(mol K) for LiOH(H2O).", "Measured: highest zone-centre phonon 3570 cm⁻¹ (diffuse-reflectance infrared spectroscopy).", "Measured: standard entropy 12.34 J/(K·mol of atoms).", "Measured: standard entropy 74.06 J/(mol K) for LiOH(H2O).", "Measured: standard entropy 71.4 J/(mol K) for LiOH(H2O), or 11.9 J/(K·mol of atoms) (298.15 K, low-temperature calorimetry)."], "structure": {"cell": {"a": 7.25, "b": 8.208, "c": 3.127, "beta": 109.18}, "sites": [["Li", "4g", 0, 0.1524, 0], ["O", "4h", 0, 0.2934, 0.5], ["O", "4i", 0.2158, 0, 0.0976], ["H", "4i", 0.2396, 0, 0.8108], ["H", "8j", 0.1127, 0.3686, 0.6457]], "relaxed_in": "r²SCAN+rVV10", "starting_structure": "a measured one from the Crystallography Open Database"}, "ground_state": {"method": "r²SCAN+rVV10", "program": "dft", "energy_above_hull_meV_per_atom": 0, "magnetic_order": "none"}, "notes_on_the_results": {"notes": ["No mode is imaginary at the wavevectors that were calculated. Between them the interpolation dips to 17i cm⁻¹ in a few modes, which is probably its own error.", "The zone's boundary is listed only where a wave doubles the cell. The softest mode there has 77% of its kinetic energy on O and 18% on Li, and moves the atoms mostly along c.", "The displacements are unsettled and may be far off, and the sums at 50 to 200 K are less sure than the rest, since they rest on the longest waves, which the interpolation makes too soft.", "The dispersion's lines are in the reciprocal axes of the conventional cell, and run from Γ up to the wave that doubles the primitive cell. A point with * is interpolated, which is least sure for the lowest branches, and can make a real mode imaginary. At ζ = 0 the longitudinal modes have their shift for that direction. Here the interpolation may well make the lowest modes too soft.", "The remaining notes are on the crystal's structure and ground state.", "Learned potentials relaxed some other structures of this formula and put them higher, and DFT didn't calculate them, so one may still be lower."]}, "run_times": {"this_property": ["r²SCAN+rVV10 single point, 23 runs (12 atoms, 128 k-points): 6 to 12 s each on 4 vCPUs (AMD EPYC), summing to 3.4 min.", "r²SCAN+rVV10 single point, 106 runs: from 5 s (24 atoms, 64 k-points) to 15 s (48 atoms, 32 k-points) on 16 vCPUs (AMD EPYC), summing to 14 min.", "r²SCAN DFPT permittivity and Born charges with their ground state (12 atoms, 112 k-points, further k-points of its own for the field's response): 8 s on 16 vCPUs (AMD EPYC).", "phonopy, phonon spectrum and thermal properties from given force constants (12 atoms): 5 s on 4 vCPUs (AMD EPYC).", "phonopy, phonon density of states from given force constants (12 atoms): 3 s on 4 vCPUs (AMD EPYC).", "phonopy, phonon dispersion from given force constants (12 atoms): 2 s on 4 vCPUs (AMD EPYC).", "Together these used 4.1 vCPU-hours."]}}